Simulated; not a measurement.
{"formula": "Pb4V2O4(Se2O5)(SeO3)4", "space_group": "Fdd2", "property": "the gap and the moments in a hybrid functional", "method": {"name": "a hybrid functional, starting from the crystal as relaxed in r²SCAN", "program": "dft", "settings": {"hybrid": "r2SCAN0"}, "run_in": "r²SCAN0", "as_run": ["The DFT code calculated the crystal as relaxed in r²SCAN, with no atom moved, in r²SCAN0, which has 25% exact exchange at every range, with the rest of exchange and correlation from r²SCAN."], "in_general": "Bands and any moments are made self-consistent in the hybrid from the ground state's magnetic order, with atoms held and without spin–orbit coupling. The less a crystal screens, the more exact exchange it needs. In our tests against 125 nonmagnetic solids' measured gaps, HSE06 was mostly nearer where PBE0 gave under 5 eV, which averaged 0.5 too wide. PBE0 was nearer above. Beyond 6.5 eV both fell short. The DFT code gives the levels and the moments, and our own scripts find the band edges among them.", "caveats": ["Spin–orbit coupling, which is left out, may narrow this gap. In our tests on 186 insulators with lead, pooled over methods from PBE and r²SCAN to hybrids and G₀W₀, it took 0.3 eV off the gap in the median, and up to 1.4."]}, "notes": ["The DFT code calculated the crystal as relaxed in r²SCAN, with no atom moved, in r²SCAN0, which has 25% exact exchange at every range, with the rest of exchange and correlation from r²SCAN."], "structure": {"cell": {"a": 12.318, "b": 25.007, "c": 13.1}, "sites": [["Pb", "16b", 0.1047, 0.2106, 0], ["Pb", "16b", 0.1172, 0.1306, 0.7175], ["V", "16b", 0.11, 0.1324, 0.2564], ["Se", "16b", 0.0972, 0.0599, 0.9587], ["Se", "16b", 0.1075, 0.4495, 0.7252], ["Se", "16b", 0.1188, 0.0292, 0.5074], ["O", "8a", 0, 0, 0.4443], ["O", "16b", 0.0146, 0.4268, 0.5337], ["O", "16b", 0.0281, 0.404, 0.7908], ["O", "16b", 0.0458, 0.208, 0.5627], ["O", "16b", 0.046, 0.0582, 0.8387], ["O", "16b", 0.0598, 0.0564, 0.6112], ["O", "16b", 0.0636, 0.1671, 0.1602], ["O", "16b", 0.0692, 0.2251, 0.8038], ["O", "16b", 0.0723, 0.1563, 0.3949], ["O", "16b", 0.0737, 0.3296, 0.4644], ["O", "16b", 0.0858, 0.3698, 0.205]], "relaxed_in": "r²SCAN", "starting_structure": "a measured one from the Crystallography Open Database"}, "values": {"band_gap_by_r²SCAN0_in_eV": 4.5}, "notes_on_the_results": {"notes": ["Band gap (r²SCAN0): 4.50 eV, indirect, from Γ to a point near k = (0.6, 0, 0). The least direct gap is 4.52 eV, at Γ. Spin–orbit coupling, which is left out, may narrow this gap. In our tests on 186 insulators with lead, pooled over methods from PBE and r²SCAN to hybrids and G₀W₀, it took 0.3 eV off the gap in the median, and up to 1.4. r²SCAN's own gap is 2.55 eV, and its least direct gap is 2.56 eV. Here k is in the reciprocal axes of the conventional cell."]}, "run_times": {"this_calculation": ["r²SCAN0 single point with band energies (66 atoms, 9 k-points, bands at 2 k-points): 1.7 min on 32 vCPUs (AMD EPYC)."]}}